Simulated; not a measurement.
{"formula": "Ca3Mn3(AsO4)4", "space_group": "P2_1/c", "property": "Bader charges", "method": {"name": "r²SCAN+U (U = 1.7 eV on Mn), with Bader's analysis of the density", "program": "our DFT code", "known_error": "In our tests on over 100 crystals, our DFT code's and VASP's mean charges of an element differed by 0.01 e in the median, and by about 0.3 e at most, in perchlorates, where our DFT code's match a calculation with all the electrons."}, "notes": ["Sites are numbered by element in the order of the structure's list, and are given only where an element's atoms differ by 0.05 e or more.", "A Bader charge is not an oxidation state: in a salt it's usually smaller, and in an alloy it also counts how the atoms share the space.", "Our own script averages the atoms' charges, and gives any maximum of the density on a bond between two like atoms of a non-metal or metalloid to those atoms.", "The remaining notes are on the crystal's structure and ground state.", "In our tests on oxides of divalent Mn or Ni, the gap in r²SCAN with a U was mostly too narrow, by up to 1.8 eV.", "r²SCAN+U can choose the wrong magnetic order, or give one to a crystal that really has none."], "structure": {"cell": {"a": 9.104, "b": 5.164, "c": 17.371, "beta": 117.09}, "sites": [["Ca", "2a", 0, 0, 0], ["Ca", "4e", 0.3124, 0.0425, 0.2702], ["Mn", "2d", 0.5, 0, 0.5], ["Mn", "4e", 0.1936, 0.5223, 0.3776], ["As", "4e", 0.0362, 0.5147, 0.1547], ["As", "4e", 0.4377, 0.5098, 0.6008], ["O", "4e", 0.035, 0.6565, 0.6416], ["O", "4e", 0.0893, 0.1476, 0.589], ["O", "4e", 0.1533, 0.5725, 0.8556], ["O", "4e", 0.1808, 0.0533, 0.7569], ["O", "4e", 0.2584, 0.5521, 0.511], ["O", "4e", 0.4198, 0.1959, 0.9134], ["O", "4e", 0.4363, 0.6192, 0.6906], ["O", "4e", 0.4919, 0.7029, 0.8924]], "relaxed_in": "r²SCAN+U (U = 1.7 eV on Mn)", "starting_structure": "a calculated one from the Alexandria database"}, "values": {"mean_charges_e": {"Ca": 1.67, "Mn": 1.56, "As": 2.81, "O": -1.31}, "charges_of_unlike_sites_e": {"O1": -1.33, "O2": -1.27, "O3": -1.32, "O4": -1.33, "O5": -1.31, "O6": -1.33, "O7": -1.27, "O8": -1.31}, "mean_basin_volumes_Å3": {"Ca": 12.5, "Mn": 11.3, "As": 7.8, "O": 16.2}}, "ground_state": {"method": "r²SCAN+U", "program": "our DFT code", "energy_above_hull_meV_per_atom": 5, "magnetic_order": "antiferromagnetic"}, "run_times": {"this_property": ["Our DFT code, r²SCAN+U single point with Bader charges (104 atoms, 30 k-points, spin-polarised): 8.8 min on 32 vCPUs (Intel Xeon)."]}}